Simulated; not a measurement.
{"formula": "Ru2FeSi", "space_group": "Fm-3m", "property": "phonon-limited electrical resistivity", "method": {"name": "Harmonic phonons and their coupling to each spin's electrons by linear response in PBEsol, without spin–orbit coupling, and then the Boltzmann equation with the spins held in the ground state's order, whose result our own script scales to the converged plasma energies", "program": "dft", "known_error": "It leaves out magnons and disorder of the spins, and in our tests it gave 0.24 to 0.79 times the measured resistivities of seven magnets that are ordered at 300 K, and Fe's current a polarisation of 21%, against 77% measured in a film (arXiv:2412.20531)."}, "notes": ["The mesh of phonons stands for a supercell 12 Å wide.", "The current is shared between the spins by Ziman's formula, as if only phonons scattered, and no collision flipped a spin.", "Magnons and disorder of the spins are left out. They add to the resistivity and mix the two spins' currents, the more so the nearer the ordering temperature is, which isn't calculated here.", "A magnet's phonons are interpolated plainly, with no correction from the mesh for the Fermi surface, which can put λ a fifth or more off.", "These numbers are for spins that are held in order, which can itself make directions differ. If the real crystal orders only below 300 K, or not at all, then at 300 K its current isn't polarised, and any disordered moments may scatter more than the phonons do.", "It's in PBEsol since we don't run r²SCAN's linear response on magnets.", "The remaining notes are on the crystal's structure and ground state.", "r²SCAN can give a metal moments that are too large, or that the real one lacks, and can choose the wrong order."], "caution": "Some of these results are doubtful; see the notes after them.", "structure": {"cell": {"a": 5.872}, "sites": [["Ru", "8c", 0.25, 0.25, 0.25], ["Fe", "4a", 0, 0, 0], ["Si", "4b", 0.5, 0.5, 0.5]], "relaxed_in": "r²SCAN", "starting_structure": "a calculated one from the Materials Project"}, "values": {"resistivity_300K_microohm_cm": 19, "current_weighted_mean_free_path_300K_nm": 7.1, "currents_spin_polarisation_towards_the_majority_percent": 15, "carriers_by_spin": {"majority": {"plasma_energy_eV": 4.1, "states_at_fermi_level_per_eV_per_atom": 0.6, "electron_phonon_coupling_lambda": 0.46, "transport_electron_phonon_coupling": 0.53}, "minority": {"plasma_energy_eV": 1.9, "states_at_fermi_level_per_eV_per_atom": 0.15, "electron_phonon_coupling_lambda": 0.13, "transport_electron_phonon_coupling": 0.14}}}, "ground_state": {"method": "r²SCAN", "program": "dft", "energy_above_hull_meV_per_atom": 0, "magnetic_order": "ferromagnetic"}, "notes_on_the_results": {"notes": ["The values aren't for the structure given, but for the one to which it relaxes again in PBEsol, where its volume is 1.8% smaller. The moments within its atoms' spheres are 12% below the ground state's, and its net moment is 3.71 μB per formula unit, against the ground state's 4.08.", "Any mean free path isn't scaled to the converged plasma energies, and its convergence wasn't checked. With an eighth of the points on the mesh for the Fermi surface, the resistivity differs by under 1%. For any spin that carries much of the current, the full mesh's density of states is within 3% of the converged one. The phonons' own mesh wasn't refined. The phonons were calculated directly at none of the wavevectors that would double the primitive cell, so an instability there could be missed."]}, "run_times": {"this_property": ["PBEsol single point (4 atoms, 6×6×6 k-mesh, spin-polarised): 5 s on 4 vCPUs (AMD EPYC).", "PBEsol relaxation, 2 runs (4 atoms, spin-polarised): 8 s (9×9×9 k-mesh, 5 steps) and 11 s (16×16×16 k-mesh, 4 steps) on 4 vCPUs (AMD EPYC).", "PBEsol DFPT electron–phonon coupling with its ground state and Boltzmann resistivity (4 atoms, 9×9×9 k-mesh, 3×3×3 q-mesh, 24×24×24 fine k- and q-mesh, spin-polarised): 5.2 min on 16 vCPUs (AMD EPYC).", "Together these used 85 vCPU-minutes."]}}